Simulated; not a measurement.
{"property": "core-level binding energies and their shifts (XPS)", "surface": "bare Ru(0001)", "species": "What this step leaves on the surface.", "step": "Dissociative adsorption, on bare Ru(0001): RuO₄ dissociates at its bond to O", "equation": "RuO₄ → RuO₃* + O*", "notation": "A star marks what is bound to the surface.", "molecules": ["RuO₄, ruthenium tetroxide"], "structure_from": "r²SCAN+rVV10 in our DFT code relaxed it, after a search with a learned potential. In that functional the step's energy is -6.00 eV, where a negative one is downhill. That doesn't show that the step occurs, and the product may have lower forms.", "series": ["Core levels after a step on several surfaces: RuO₄ dissociates at its bond to O, changing the surface"], "slab": "The slab was cut from the bulk crystal, with 4 atomic layers. The lowest 2 are held at the bulk's places. Here its cell has 65 Ru and 4 O in all, on 1.01 nm², which makes 0.99 of the added species per nm².", "definition": "A binding energy is the energy that takes one electron out of that atom's core shell, with the other electrons relaxed and the nuclei held, as in the main line of an X-ray photoelectron spectrum (XPS). It counts from the Fermi level. For a shift from a gas, the clean face's work function is added. A shift is this line less the other, so that a positive one is a higher binding energy. Its initial-state part is the change in the depth of the shell's Kohn–Sham level without a hole, and its final-state part is the rest, which is negative where the hole is better screened. Satellites, multiplets and vibrations are left out.", "method": "Plane-wave PAW DFT in VASP 6.6.1, in r²SCAN, RPBE and PBEsol, all on that one structure, with a cutoff of 450 eV, real-space projectors, Gaussian smearing of 0.15 eV, a shifted 3×3 mesh, and the Coulomb kernel cut off across the vacuum. The PAW files are Ru and O. Each energy is the difference of two self-consistent total energies, with and without the hole (ΔSCF). The hole is spherical and has no spin, and the rest of the core is frozen. The runs have no spin. The electron goes to the Fermi level. Our own classical correction, for a charge and its mirror image with the calculated dipole, takes out the repulsion of the hole's periodic images. Charges are Bader's, from critic2, and count the hole's own. They're only a rough guide to a shift, since a hole makes its atom's basin swell, and the border between two atoms of one element moves easily. So a species' gain of Bader electrons overstates what the hole draws from the slab, most of all where its atom is bonded to the surface. A bond here is a distance within about 0.4 Å of the sum of two covalent radii.", "scale": "The calculation gives only differences, so each functional is made to match one measured line of each element, which no shift depends on: Ru 3d5/2 at 280 eV from the Fermi level in ruthenium (as given by the X-Ray Data Booklet); O 1s at 539.9 eV in H2O gas (as given by Ozaki et al., 2016).", "known_errors": "Our lab check was on faces of metals, clean and with atoms or small molecules. r²SCAN missed 19 measured shifts of the substrate's own top atoms by 0.07 eV on average, or 20% of their mean size (RPBE by 0.06 eV and PBEsol by 0.06 eV), and by 0.1 at most, and had the right sign in 15 of the 15 of 0.2 eV or more. It missed 34 binding energies by 0.20 eV on average, or 0.05% (RPBE by 0.26 eV and PBEsol by 0.27 eV), and by 0.7 at most. In a change of those from one species or surface to another it missed by 0.29 eV, or 23% of the changes' mean size. That met our own marks. It had no case like this one, with such a species on this sort of substrate, so these values' errors may be larger. A transition metal's own line in a compound is less sure: r²SCAN missed 6 measured shifts of Ti, Cr, Fe and Co between gases by 0.45 eV on average, or 18% (HSE06 by 0.30 eV). On the molecules by which we chose the PAW files, r²SCAN's shifts differed on average from those of all-electron PySCF, whose whole core relaxes, by 0.34 eV for Ru (5%; 3 molecules; 0.07 eV in the final-state part alone) and 0.03 eV for O (2%; 8 molecules; 0.05 eV in the final-state part alone). In tests on Al, Cu or Ru, a line moved by 0.02 eV on average and 0.07 at most with the holes twice as far apart, at the same coverage (6 holes, in PBEsol); by 0.01 eV on average and 0.02 at most with a finer k-mesh (6 holes, in PBEsol); by 0.04 eV on average and 0.14 at most with a cutoff of 600 eV and exact projectors (6 holes, in r²SCAN). At the top of a tall species the holes' distance moved one by 0.11 eV. No thicker slab of a metal was tested. No shift of a surface species from a free molecule was checked against measurements, and such a one also has the error of the face's vacuum level. The lines are for this coverage, and include the field of the species in the other cells. In three PBEsol tests outside metals, a quarter of the coverage moved a line by 0.14 to 0.37 eV, or 14 to 27% of the species' change to the vacuum level. A line also depends on its structure: bonds 0.02 Å shorter moved one molecule's Hf 4f by 0.22 eV.", "substrate": {"about": "Its own lines are of a hole in a supercell of 96 atoms of the bulk crystal, at the slab's calculated lattice. The scales' crystals have lattices of their own, so even a pure metal's line can differ a little from the one that sets its scale.", "binding_energy_eV": {"Ru 3d5/2": {"r²SCAN": 279.99, "RPBE": 280.0, "PBEsol": 279.99}}, "clean_face's_work_function_eV": {"r²SCAN": 5.05, "RPBE": 4.87, "PBEsol": 5.17}, "work_function_with_the_species_in_r²SCAN_eV": 5.58}, "lines": [{"line": "Ru 3d5/2", "atom": "Ru1", "which_is": "Ru in O3Ru, bonded to 3 O, and to 2 Ru of the surface", "atoms_like_it_with_itself": 1, "bond_lengths_ang": {"O": [1.67, 1.85, 1.96], "surface Ru": [2.54, 2.64]}, "height_over_the_clean_face's_outermost_heavy_atom_ang": 2.1, "binding_energy_eV": {"r²SCAN": 281.64, "RPBE": 281.47, "PBEsol": 281.44}, "shifts": [{"from": "the substrate's own line", "eV": {"r²SCAN": 1.65, "RPBE": 1.48, "PBEsol": 1.44}, "initial-state_part_in_r²SCAN_eV": 1.55, "final-state_part_in_r²SCAN_eV": 0.1}, {"from": "free RuO4's Ru bonded to 4 O", "eV": {"r²SCAN": -8.96, "RPBE": -8.54, "PBEsol": -8.23}, "initial-state_part_in_r²SCAN_eV": -4.66, "final-state_part_in_r²SCAN_eV": -4.3}], "in_r²SCAN": {"bader_charge_without_and_with_the_hole_e": [1.23, 0.83], "species'_gain_of_bader_electrons_with_the_hole": 1.14, "correction_for_the_hole's_images_already_included_eV": 0.0}}, {"line": "O 1s", "atom": "O2", "which_is": "O, bonded to 3 Ru of the surface", "atoms_like_it_with_itself": 1, "bond_lengths_ang": {"surface Ru": [1.97, 1.97, 2.01]}, "height_over_the_clean_face's_outermost_heavy_atom_ang": 1.2, "binding_energy_eV": {"r²SCAN": 530.27, "RPBE": 530.39, "PBEsol": 530.6}, "shifts": [{"from": "free RuO4's O bonded to Ru", "eV": {"r²SCAN": -4.0, "RPBE": -3.9, "PBEsol": -3.64}, "initial-state_part_in_r²SCAN_eV": -0.65, "final-state_part_in_r²SCAN_eV": -3.35}], "in_r²SCAN": {"bader_charge_without_and_with_the_hole_e": [-0.83, -0.64], "species'_gain_of_bader_electrons_with_the_hole": 0.82, "correction_for_the_hole's_images_already_included_eV": 0.0}}, {"line": "O 1s", "atom": "O3", "which_is": "O in O3Ru, bonded to Ru, and to 2 Ru of the surface", "atoms_like_it_with_itself": 1, "bond_lengths_ang": {"Ru": [1.96], "surface Ru": [1.98, 2.22]}, "height_over_the_clean_face's_outermost_heavy_atom_ang": 1.7, "binding_energy_eV": {"r²SCAN": 529.85, "RPBE": 529.98, "PBEsol": 530.21}, "shifts": [{"from": "free RuO4's O bonded to Ru", "eV": {"r²SCAN": -4.42, "RPBE": -4.3, "PBEsol": -4.03}, "initial-state_part_in_r²SCAN_eV": -1.06, "final-state_part_in_r²SCAN_eV": -3.36}], "in_r²SCAN": {"bader_charge_without_and_with_the_hole_e": [-0.83, -0.64], "species'_gain_of_bader_electrons_with_the_hole": 0.87, "correction_for_the_hole's_images_already_included_eV": 0.0}}, {"line": "O 1s", "atom": "O4", "which_is": "O in O3Ru, bonded to Ru, and to Ru of the surface", "atoms_like_it_with_itself": 1, "bond_lengths_ang": {"Ru": [1.85], "surface Ru": [1.94]}, "height_over_the_clean_face's_outermost_heavy_atom_ang": 2.0, "binding_energy_eV": {"r²SCAN": 529.35, "RPBE": 529.5, "PBEsol": 529.71}, "shifts": [{"from": "free RuO4's O bonded to Ru", "eV": {"r²SCAN": -4.92, "RPBE": -4.78, "PBEsol": -4.53}, "initial-state_part_in_r²SCAN_eV": -1.34, "final-state_part_in_r²SCAN_eV": -3.58}], "in_r²SCAN": {"bader_charge_without_and_with_the_hole_e": [-0.78, -0.61], "species'_gain_of_bader_electrons_with_the_hole": 0.88, "correction_for_the_hole's_images_already_included_eV": 0.0}}, {"line": "O 1s", "atom": "O5", "which_is": "O in O3Ru, bonded to Ru", "atoms_like_it_with_itself": 1, "bond_lengths_ang": {"Ru": [1.67]}, "height_over_the_clean_face's_outermost_heavy_atom_ang": 3.4, "binding_energy_eV": {"r²SCAN": 529.42, "RPBE": 529.52, "PBEsol": 529.67}, "shifts": [{"from": "free RuO4's O bonded to Ru", "eV": {"r²SCAN": -4.85, "RPBE": -4.76, "PBEsol": -4.57}, "initial-state_part_in_r²SCAN_eV": -1.32, "final-state_part_in_r²SCAN_eV": -3.53}], "in_r²SCAN": {"bader_charge_without_and_with_the_hole_e": [-0.63, -0.51], "species'_gain_of_bader_electrons_with_the_hole": 0.94, "correction_for_the_hole's_images_already_included_eV": 0.0}}, {"line": "Ru 3d5/2", "atom": "Ru6", "which_is": "surface Ru bonded to 9 Ru, and to 2 O of the species", "atoms_like_it_with_itself": 1, "bond_lengths_ang": {"Ru": "2.61 to 2.86", "species O": [2.01, 2.22]}, "height_over_the_clean_face's_outermost_heavy_atom_ang": 0.1, "binding_energy_eV": {"r²SCAN": 280.0, "RPBE": 280.0, "PBEsol": 280.02}, "shifts": [{"from": "the substrate's own line", "eV": {"r²SCAN": 0.01, "RPBE": 0.0, "PBEsol": 0.02}, "initial-state_part_in_r²SCAN_eV": 0.12, "final-state_part_in_r²SCAN_eV": -0.11}], "in_r²SCAN": {"bader_charge_without_and_with_the_hole_e": [0.4, 0.08], "correction_for_the_hole's_images_already_included_eV": 0.0}}, {"line": "Ru 3d5/2", "atom": "Ru7", "which_is": "surface Ru bonded to 9 Ru, and to O and Ru of the species", "atoms_like_it_with_itself": 1, "bond_lengths_ang": {"Ru": "2.61 to 2.84", "species O": [1.98], "species Ru": [2.54]}, "height_over_the_clean_face's_outermost_heavy_atom_ang": 0.1, "binding_energy_eV": {"r²SCAN": 280.15, "RPBE": 280.14, "PBEsol": 280.14}, "shifts": [{"from": "the substrate's own line", "eV": {"r²SCAN": 0.16, "RPBE": 0.15, "PBEsol": 0.15}, "initial-state_part_in_r²SCAN_eV": 0.17, "final-state_part_in_r²SCAN_eV": -0.01}], "in_r²SCAN": {"bader_charge_without_and_with_the_hole_e": [0.17, -0.14], "correction_for_the_hole's_images_already_included_eV": 0.0}}, {"line": "Ru 3d5/2", "atom": "Ru8", "which_is": "surface Ru bonded to 9 Ru, and to O of the species", "atoms_like_it_with_itself": 3, "bond_lengths_ang": {"Ru": "2.57 to 2.86", "species O": [1.97]}, "height_over_the_clean_face's_outermost_heavy_atom_ang": 0.1, "binding_energy_eV": {"r²SCAN": 280.05, "RPBE": 280.03, "PBEsol": 280.04}, "shifts": [{"from": "the substrate's own line", "eV": {"r²SCAN": 0.05, "RPBE": 0.03, "PBEsol": 0.04}, "initial-state_part_in_r²SCAN_eV": 0.13, "final-state_part_in_r²SCAN_eV": -0.08}], "in_r²SCAN": {"bader_charge_without_and_with_the_hole_e": [0.23, -0.07], "range_of_the_like_atoms'_initial-state_shifts_from_this_one_eV": [-0.01, 0.04], "correction_for_the_hole's_images_already_included_eV": 0.0}}, {"line": "Ru 3d5/2", "atom": "Ru9", "which_is": "surface Ru bonded to 9 Ru, and to Ru of the species", "atoms_like_it_with_itself": 1, "bond_lengths_ang": {"Ru": "2.59 to 2.77", "species Ru": [2.64]}, "height_over_the_clean_face's_outermost_heavy_atom_ang": 0.0, "binding_energy_eV": {"r²SCAN": 279.72, "RPBE": 279.73, "PBEsol": 279.74}, "shifts": [{"from": "the substrate's own line", "eV": {"r²SCAN": -0.27, "RPBE": -0.27, "PBEsol": -0.25}, "initial-state_part_in_r²SCAN_eV": -0.2, "final-state_part_in_r²SCAN_eV": -0.07}], "in_r²SCAN": {"bader_charge_without_and_with_the_hole_e": [-0.02, -0.31], "correction_for_the_hole's_images_already_included_eV": 0.0}}], "agreement_of_the_functionals": {"shifts_whose_sign_they_agree_on": 8, "shifts_whose_sign_they_disagree_on": 0, "other_shifts_within_0.1_eV_of_zero_in_one_or_more": 2, "their_mean_span": "0.24 eV, or 8% of the shifts' mean size"}, "clean_face's_top_atoms'_binding_energies_in_r²SCAN_eV": ["Ru bonded to 9 Ru, 0.0 Å deep: 279.65", "Ru bonded to 12 Ru, 2.0 Å deep: 280.16"], "structure": {"about": "In Å, with z along the outward normal. The atoms with lines are numbered, and the rest of the species and the slab's nearest atoms follow.", "cell_ang": [[10.788, 0.0, 0.0], [-5.394, 9.343, 0.0], [0.0, 0.0, 20.0]], "atoms": ["Ru1 0.00 0.00 0.00", "O2 -4.22 2.18 -0.97", "O3 -1.22 1.47 -0.44", "O4 -1.36 -1.25 -0.20", "O5 1.14 0.00 1.21", "Ru6 -2.74 1.33 -2.04", "Ru7 -0.13 1.44 -2.09", "Ru8 -4.18 3.80 -2.09", "Ru9 1.23 -0.96 -2.12", "Ru -1.54 -1.02 -2.11", "Ru -5.60 1.33 -2.08", "Ru -2.84 4.49 -4.17", "Ru -5.52 6.00 -2.15", "Ru -5.52 4.48 -4.18", "Ru 2.56 -0.19 -4.20", "Ru 1.21 -2.51 -4.21", "Ru -2.86 6.06 -2.15", "Ru -2.84 -0.16 -4.19", "Ru -0.14 -0.18 -4.21", "Ru -1.49 2.15 -4.21", "Ru 1.22 2.16 -4.21", "Ru 1.22 3.72 -2.16", "Ru 3.91 -0.94 -2.14", "Ru -1.45 3.77 -2.16", "Ru -4.18 2.15 -4.23", "Ru 2.59 1.38 -2.15", "Ru -6.93 3.74 -2.16", "Ru -4.21 -1.01 -2.16", "Ru -8.24 6.03 -2.17"]}, "run_times": ["the ground state of a slab in VASP, in PBEsol and then RPBE and then r²SCAN (69 atoms): 2,226 s on 16 vCPUs (AMD EPYC).", "a core hole of a slab in VASP, in PBEsol and then RPBE and then r²SCAN, 9 runs (69 atoms): 1,051 to 2,798 s each on 16 vCPUs (AMD EPYC, Intel Xeon)."]}